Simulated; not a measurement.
{"film": "amorphous In–Ga–Zn oxide (In:Ga:Zn = 3:1:2)", "defect": "one H in an oxygen vacancy", "method": "Plane-wave PAW DFT in VASP 6.6.1, with the potentials In_d, Ga_d_GW, Zn, O and H, at 450 eV, in a periodic amorphous cell of about 72 metal atoms, made self-consistent at the one k-point (¼, ¼, ¼). Each run begins with a rough one in PBEsol, which in a charged cell gives a BRMIX warning, as it starts from neutral atoms. Every run is a single point at a structure that r²SCAN relaxed in our DFT code, in a cell that a learned potential had quenched. A defect's structure is a minimum from a search about one site. It needn't be the lowest there, nor its charge the stable one. The cell has one defect for about 100 O, and a uniform background cancels any charge. Its O are matched to the perfect film's by the least movement, which also names any vacant site, and a distance from the defect is from the nearest of that site and its H. r²SCAN and LAK are meta-GGAs, and HSE06 is a screened hybrid. A quadrupole coupling, as NMR sees it, is C_Q = eQV_zz/h, where V_zz is the largest principal value in size of the electric field gradient at the nucleus, with the atoms at rest and no spin. η is that tensor's asymmetry, from 0 to 1, and near 1 the sign of C_Q means little. Q is 2.85783 for ²H, −25.58 for ¹⁷O, 772 for ¹¹⁵In, 107 for ⁷¹Ga and 122 for ⁶⁷Zn, in mb (Pyykkö, Mol. Phys. 116, 1328, 2018), the last good to 8%. The cores are frozen, so their polarisation is left out. The atoms described are any H, any hydroxyl's O, the nearest metal to any H on metal and, where electrons are trapped, the nearby metal or pair of metals whose spheres gain most s electrons in r²SCAN. Beside an H, those must also match the metals that hold the electrons in our DFT code. If that leaves no O or no metal, the most changed one is added, which is that within 4 Å whose 1s level the defect moves most, up or down. In, Ga and Zn count as bonded to O within 2.65, 2.35 and 2.5 Å, and to H within 2.45, 2.2 and 2.25, and H to O within 1.3.", "film's_making": "The film is modelled by 7 cubic, periodic and stoichiometric cells of 168 atoms, with no surface and no hydrogen of their own. A learned potential cooled each from a melt, at 10 K/ps from 1,900 to 700 K, at no pressure. 1 more of this film's cells was dropped for beginning to crystallise. r²SCAN relaxed the cells to zero pressure, though a cube keeps a shear stress of about 1 GPa, and aged them: it put a vacancy (neutral, and +2) or a proton at each O, or a hydride beside each metal atom, relaxed, undid that and relaxed again, and kept any form that was over 0.04 eV lower with no O–O or metal–metal bond. A wider search can still find lower ones. A sputtered or ALD film isn't made so, and its structure may differ.", "known_errors": "Against PySCF's r²SCAN with all electrons in 11 small molecules, the gradients at In, Ga and Zn were on average 10 to 12% too small with the usual potentials, and 2 to 4% with semicore ones, which free the next s and p shells. With either they were about 4% too small at O, and 3% too large at H. In four cells of amorphous InGaZnO₄, semicore potentials raised In's by 10%, Ga's by 9% and Zn's by 4%. No value here is corrected for that. In five defects' cells with the usual potentials, a cutoff of 600 eV or four k-points moved an element's in r²SCAN by under 1% on average. No larger cell was tried, and no second code has repeated a film.", "lab_check": "Against seven measured couplings of Zn, Ga and O in crystalline oxides and hydroxides, r²SCAN's median miss was 20%, which misses our bar of 15%, LAK's 20% and HSE06's 18%. r²SCAN's were 20 to 26% too small at three Ga, 43% at the one Zn, and up to 17% too large at three O. With semicore potentials, which we tried afterwards, its median miss was 18%. We found none at In or H, or in a film.", "series": "Quadrupole couplings: single H atoms in oxygen vacancies in amorphous In–Ga–Zn oxide (In:Ga:Zn = 3:1:2)", "cell": {"name": "cell 6, site 148, from a later search", "atoms_with_no_defect": "In36 Ga12 Zn24 O96", "side_Å": 12.86, "film's_density_g/cm³": 6.19}, "charge": "−1", "hydrogen_is": "H on metal", "metals_about_the_vacant_site_in_the_perfect_film": "InZn2", "atoms_within_4_Å_of_the_defect_or_described_below,_by_their_numbers_in_this_cell,_xyz_in_Å": "the vacant site: 0.03 -0.72 0.93; H 167: 0.00 0.00 0.00; Zn 58: -1.51 -0.66 -0.25; Zn 71: -0.51 -0.74 2.62; In 10: 1.25 -2.11 1.13; In 11: 0.06 1.71 -0.96; O 83: -1.97 1.26 -0.61; O 141: 2.20 1.19 -0.88; O 101: 0.38 0.13 -2.66; O 108: -1.27 1.08 2.79; Ga 40: 2.09 -0.23 -2.09; O 139: 1.99 -1.91 -1.31; O 82: -1.80 -2.17 -1.38; O 72: -3.10 -0.80 0.93; O 100: 3.22 -0.63 1.31; O 75: -0.13 3.16 0.67; O 73: -1.83 -2.13 3.23; Ga 37: 3.01 1.14 0.77; O 143: 2.09 1.48 2.39; O 135: 0.48 -3.89 -0.12; O 158: 0.76 -0.74 4.27; Zn 67: -2.96 1.19 1.40; Zn 50: -0.75 -3.77 2.62; O 125: 1.06 -3.50 3.13; In 14: 0.14 -3.09 -2.01; In 25: 0.37 2.59 2.84; In 12: 2.78 -0.14 3.60; O 87: 2.96 -3.43 1.14", "about_this_form": ["In r²SCAN this form's highest filled level lies over the conduction edge or within 0.3 eV of it, so in a larger cell the band may take its electrons.", "Its H is bonded as at charge +1, and metals nearby trap the two further electrons. Except in Ga-rich films with no In, such forms nearly always lie over their site's form at +1 in HSE06, even with the Fermi level at the conduction edge."], "nuclei": [{"nucleus": "²H of atom 167", "is": "an H on metal", "neighbours_(and_how_many_O_each_metal_has)": "Zn at 1.67 Å (3 O), In at 1.96 Å (5 O); nearest O at 2.42 and 2.65 Å", "C_Q_MHz": {"r²SCAN": 0.039, "LAK": 0.04, "HSE06": 0.041}, "η": {"r²SCAN": 0.9, "LAK": 0.91, "HSE06": 0.85}}, {"nucleus": "¹⁷O of atom 83", "is": "the most changed O within 4 Å", "neighbours_(and_how_many_O_each_metal_has)": "Ga at 1.82 Å (4 O), Zn at 2.00 Å (3 O), In at 2.11 Å (5 O), Zn at 2.24 Å (6 O)", "from_the_defect_Å": 2.41, "in_the_perfect_film": "Ga at 1.83 Å (4 O), Zn at 1.97 Å (4 O), In at 2.05 Å (5 O), Zn at 2.42 Å (6 O)", "moved_from_there_Å": 0.29, "in_the_perfect_film_in_r²SCAN": {"C_Q_MHz": 3.57, "η": 0.93}, "C_Q_MHz": {"r²SCAN": 2.32, "LAK": 2.05, "HSE06": 2.5}, "η": {"r²SCAN": 0.84, "LAK": 0.9, "HSE06": 0.86}}, {"nucleus": "⁶⁷Zn of atom 58", "is": "the nearest metal to an H on metal", "neighbours": "O at 1.91, 1.98 and 2.00 Å; H at 1.67 Å; nearest metal Zn at 2.86 Å", "from_the_defect_Å": 1.67, "in_the_perfect_film": "O at 1.90, 1.93, 1.97 and 1.99 Å; nearest metal Ga at 2.89 Å", "moved_from_there_Å": 0.24, "in_the_perfect_film_in_r²SCAN": {"C_Q_MHz": -15.3, "η": 1.0}, "C_Q_MHz": {"r²SCAN": 26.1, "LAK": 26.7, "HSE06": 26.9}, "η": {"r²SCAN": 0.58, "LAK": 0.57, "HSE06": 0.59}}, {"nucleus": "¹¹⁵In of atom 10", "is": "a metal with a share of the trapped electrons", "neighbours": "O at 2.16, 2.30, 2.44, 2.47 and 2.56 Å; nearest metal Zn at 2.69 Å", "from_the_defect_Å": 1.86, "in_the_perfect_film": "O at 2.05, 2.12, 2.18, 2.23, 2.27 and 2.35 Å; nearest metal Zn at 3.07 Å", "moved_from_there_Å": 0.26, "s_electrons_gained_in_r²SCAN": 0.22, "in_the_perfect_film_in_r²SCAN": {"C_Q_MHz": -290, "η": 0.19}, "C_Q_MHz": {"r²SCAN": -416, "LAK": -431, "HSE06": -442}, "η": {"r²SCAN": 0.21, "LAK": 0.21, "HSE06": 0.21}}, {"nucleus": "⁶⁷Zn of atom 71", "is": "a metal with a share of the trapped electrons", "neighbours": "O at 1.99, 2.01 and 2.08 Å; nearest metal In at 2.69 Å", "from_the_defect_Å": 1.78, "in_the_perfect_film": "O at 1.94, 1.96, 1.98 and 2.06 Å; nearest metal Ga at 2.94 Å", "moved_from_there_Å": 0.26, "s_electrons_gained_in_r²SCAN": 0.05, "in_the_perfect_film_in_r²SCAN": {"C_Q_MHz": 13.4, "η": 0.29}, "C_Q_MHz": {"r²SCAN": -12.4, "LAK": -13.0, "HSE06": -12.9}, "η": {"r²SCAN": 0.75, "LAK": 0.76, "HSE06": 0.76}}], "other_atoms_within_4_Å": {"columns": "the atom (and its neighbours), its distance from the defect in Å, C_Q in MHz in the perfect film in r²SCAN, the same here in r²SCAN, LAK and HSE06, and η here in r²SCAN", "rows": ["In 11 (5 O and 1 H, was 5 O) 1.96 -215 128 127 135 0.89", "O 141 (InGa2) 2.65 5.17 4.65 4.39 4.84 0.65", "O 101 (InGa2) 2.69 4.42 4.60 4.37 4.79 0.72", "O 108 (InGaZn2) 2.90 -2.07 -2.39 -2.33 -2.45 0.93", "Ga 40 (4 O) 2.96 8.6 6.0 6.1 6.3 0.66", "O 139 (In3Ga) 3.05 2.96 3.36 3.16 3.54 0.51", "O 82 (InGaZn) 3.14 5.26 5.20 4.86 5.41 0.89", "O 72 (InZn3) 3.14 2.39 -2.71 -2.59 -2.86 0.99", "O 100 (In3Ga) 3.21 2.80 -2.87 -2.65 -3.07 0.78", "O 75 (In3Ga) 3.23 -2.64 -2.05 -1.92 -2.14 0.77", "O 73 (In2Zn2) 3.28 2.76 -2.36 -2.21 -2.40 0.82", "Ga 37 (4 O) 3.31 20.4 19.0 18.9 19.7 0.18", "O 143 (In2Ga) 3.34 4.63 4.55 4.24 4.77 0.24", "O 135 (In3Zn) 3.37 2.13 1.89 1.72 2.09 0.30", "O 158 (InGaZn2) 3.41 1.96 -2.13 -2.09 -2.25 0.91", "Zn 67 (6 O) 3.48 12.5 -9.1 -9.4 -9.3 0.94", "Zn 50 (4 O) 3.57 -32.6 -28.3 -28.4 -29.7 0.59", "O 125 (InGaZn2, was InGaZn) 3.69 3.55 3.99 3.84 4.18 0.51", "In 14 (6 O) 3.69 -275 -255 -253 -268 0.49", "In 25 (6 O) 3.83 -182 -201 -201 -210 0.53", "In 12 (6 O) 3.87 -108 -109 -108 -114 0.80", "O 87 (In3Zn2) 4.00 -2.39 1.89 1.81 1.88 0.93"]}, "run_times": ["r²SCAN ground state, with core levels and field gradients, in VASP, 2 runs (168 atoms): 471 to 914 s each on 16 vCPUs (AMD EPYC, Intel Xeon).", "LAK ground state, with core levels and field gradients, in VASP (168 atoms): 942 s on 16 vCPUs (AMD EPYC).", "HSE06 ground state, with core levels and field gradients, in VASP (168 atoms): 2,261 s on 16 vCPUs (AMD EPYC)."]}